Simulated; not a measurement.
{"formula": "AgCd2AlO4", "space_group": "I-42m", "property": "surface energy and band edges", "of": {"face": "(1 1 2)", "terminations": ["O, with AgCd2Al at 1.76 Å beneath it as cut", "2 O, with O at 0.16 Å beneath it as cut"]}, "method": {"name": "r²SCAN on a slab", "program": "dft"}, "notes": ["The cut breaks 9.7 Cd–O (2.19 Å) and 4.9 Ag–O (2.38 Å) bonds per nm², for the two new faces together.", "The slab's two sides differ, so its energy and stress are their means, and any pair of numbers is in the order of the terminations.", "The slab is bare and stoichiometric. A learned potential (PET-OMat) chose its cut.", "The remaining notes are on the crystal's structure and ground state.", "r²SCAN puts Cu's and Ag's filled d levels too high, so such a compound's gap is typically 0.8 to 1.5 eV too narrow, and can close."], "caution": "Some of these results are doubtful; see the notes after them.", "structure": {"cell": {"a": 5.116, "c": 8.756}, "sites": [["Ag", "2a", 0, 0, 0], ["Cd", "4d", 0, 0.5, 0.25], ["Al", "2b", 0, 0, 0.5], ["O", "8i", 0.2011, 0.2011, 0.3854]], "relaxed_in": "r²SCAN", "starting_structure": "a calculated one from the Alexandria database", "slab": {"atoms": 48, "thickness_A": 16.7, "surface_cell": {"a": 5.68, "b": 7.23, "gamma": 90.0}}}, "values": {"mean_surface_energy_J_per_m2": null, "ionisation_energy_eV": null, "electron_affinity_eV": null}, "ground_state": {"method": "r²SCAN", "program": "dft", "energy_above_hull_meV_per_atom": 93, "magnetic_order": "none"}, "notes_on_the_results": {"notes": ["As cut, the slab seems to have an electric field inside, from a polar cut or from charge that passes between its sides, and it wasn't relaxed. Another termination of this face needn't have one. Such a field tilts a slab's levels, and makes its energy depend on its thickness. So its figures are unreliable, and none is given as a value."], "on_the_method": {"known_error": "None applies, since it gives no value."}}, "run_times": {"this_property": ["The learned potential PET-OMat, first guess at the structure, which DFT may not use (8 atoms): 8 s on 4 vCPUs (Intel Xeon).", "The learned potential PET-OMat, screening and relaxations of candidate slabs, 4 runs (at most 128 atoms): from 67 s (1 face) to 13 min (13 faces) on 16 vCPUs (AMD EPYC), summing to 17 min.", "r²SCAN single point, 7 runs (cell with vacuum): from 17 s (48 atoms, 8 k-points) to 85 s (48 atoms, 80 k-points) on 16 vCPUs (AMD EPYC), summing to 4.5 min.", "r²SCAN single point, 6 runs: from 18 s (8 atoms, 288 k-points) to 73 s (8 atoms, 1,920 k-points) on 4 vCPUs (AMD EPYC), summing to 3.7 min.", "r²SCAN single point, 3 runs: from 17 s (8 atoms, 250 k-points) to 59 s (8 atoms, 260 k-points) on 4 vCPUs, summing to 1.9 min.", "r²SCAN single point (48 atoms, 18 k-points, cell with vacuum): 4 s on one H100 GPU.", "r²SCAN relaxation in a fixed cell (48 atoms, 15 k-points, cell with vacuum, 5 steps): 2.1 min on 4 vCPUs (Intel Xeon 6975P-C).", "r²SCAN relaxation in a fixed cell, 5 runs (cell with vacuum): from 18 s (24 atoms, 16 k-points, 7 steps) to 99 s (80 atoms, 15 k-points, 6 steps) on 16 vCPUs (AMD EPYC), summing to 3.2 min.", "r²SCAN single point with band energies, 3 runs (cell with vacuum): from 44 s (40 atoms, 36 k-points, bands at 28 k-points) to 2.6 min (80 atoms, 18 k-points, bands at 18 k-points) on 16 vCPUs (AMD EPYC), summing to 4.2 min.", "r²SCAN single point with band energies, 2 runs (8 atoms, bands at 1 k-point): 8 s (147 k-points) and 10 s (6×6×6 k-mesh) on 4 vCPUs (AMD EPYC).", "HSE06 single point with band energies (8 atoms, 147 k-points, bands at 2 k-points): 21 s on 16 vCPUs (Intel Xeon).", "HSE06 single point, 3 runs (cell with vacuum): from 34 s (24 atoms, 9 k-points) to 2.8 min (48 atoms, 8 k-points) on 16 vCPUs (AMD EPYC), summing to 4.5 min.", "Together these used 9.6 vCPU-hours and 4 s of an H100.", "These runs were for 4 cuts of its faces together."]}}